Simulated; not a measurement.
{"formula": "LiTlTcBr6", "space_group": "P-31c", "property": "electric field gradients and quadrupole couplings", "method": {"name": "r²SCAN+rVV10", "program": "dft", "known_error": "In our tests on 74 crystals, none a known magnet or with a U, 83 quadrupole couplings lay typically 10% from the measured ones, but small ones can be far off, and in four salts with nearly degenerate d orbitals Fe's Mössbauer splittings were mostly 1.6 to 3 times too large."}, "notes": ["The gradients are for atoms at rest. Vzz is the tensor's principal value of largest size. A coupling is the size of eQVzz/h, for the isotope's tabulated quadrupole moment Q (Stone, IAEA, INDC(NDS)-0833, 2021).", "Spin–orbit coupling is left out, which can move the gradients at and beside Tl. In our tests it moved some heavy elements' by next to nothing, and Bi's in Bi₂Se₃ by over half.", "We haven't compared a gradient at Tl with measurement, so the known error doesn't cover it.", "The gradients are those of the magnetic state, whose order, uneven filling of the orbitals or slight distortion can give a site a gradient or an asymmetry that the structure's symmetry forbids. Where it makes a site's atoms differ, the largest is given. An NQR line leaves out the hyperfine field of that order, which would split it.", "The remaining notes are on the crystal's structure and ground state.", "Without a U, the gap in r²SCAN+rVV10 of a compound with moments on an open d shell can be several times too narrow.", "r²SCAN+rVV10 can choose the wrong magnetic order, or give one to a crystal that really has none."], "caution": "Some of these results are doubtful; see the notes after them.", "values": {"sites": {"Li": {"Vzz_1e21_V_per_m2": 0.011, "asymmetry": 0.04, "isotope": "7Li", "quadrupole_coupling_size_MHz": 0.01, "highest_NQR_line_MHz": 0.005}, "Tl": {"Vzz_1e21_V_per_m2": -4.75, "asymmetry": 0.03}, "Tc": {"Vzz_1e21_V_per_m2": 0.149, "asymmetry": 0.85, "isotope": "99Tc", "quadrupole_coupling_size_MHz": 0.466, "highest_NQR_line_MHz": 0.073}, "Br": {"Vzz_1e21_V_per_m2": 32.6, "asymmetry": 0.23, "Vzz_axis": "towards a neighbouring Tc", "isotope": "79Br", "quadrupole_coupling_size_MHz": 243, "highest_NQR_line_MHz": 123}}}, "structure": {"cell": {"a": 6.786, "c": 13.854}, "sites": [["Li", "2c", "1/3", "2/3", 0.25], ["Tl", "2b", 0, 0, 0], ["Tc", "2d", "2/3", "1/3", 0.25], ["Br", "12i", 0.0189, 0.3791, 0.644]], "relaxed_in": "r²SCAN+rVV10", "starting_structure": "a calculated one from the Alexandria database"}, "ground_state": {"method": "r²SCAN+rVV10", "program": "dft", "energy_above_hull_meV_per_atom": 60, "magnetic_order": "antiferromagnetic"}, "notes_on_the_results": {"notes": ["By Löwdin's projections, Br's p orbital along the axis of Vzz holds 1.59 electrons, and the two across it 1.89 each on average. These counts move charge from anions to cations, so they compare only between sites with like neighbours, and to about 0.03 electron. In our tests such counts followed large changes of a gradient, but not always those of about 10%.", "Where the asymmetry is near 1, Vzz's sign and axis say little."]}, "run_times": {"this_property": ["r²SCAN+rVV10 single point with electric field gradients (36 atoms, 54 k-points, spin-polarised): 3.1 min on 16 vCPUs (Intel Xeon).", "r²SCAN+rVV10 single point (36 atoms, 54 k-points, spin-polarised): 2.6 min on 16 vCPUs (Intel Xeon).", "Together these used 91 vCPU-minutes."]}}